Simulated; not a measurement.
{"formula": "LuAuAl", "space_group": "P-62m", "property": "a calculation that gave no result", "of": {"calculation": "a search for hops corrected by DFT", "settings": {"ion": "Al", "by": "interstitial", "directions": 1}}, "method": {"name": "a search for hops corrected by DFT, for the crystal as relaxed in r²SCAN", "program": "UPET 0.3.1, and the DFT code"}, "structure": {"cell": {"a": 7.129, "c": 4.048}, "sites": [["Lu", "3f", 0.4144, 0, 0], ["Au", "1a", 0, 0, 0], ["Au", "2d", "1/3", "2/3", 0.5], ["Al", "3g", 0.7577, 0, 0.5]], "relaxed_in": "r²SCAN", "starting_structure": "a calculated one from the Materials Project"}, "ground_state": {"method": "r²SCAN", "program": "dft", "energy_above_hull_meV_per_atom": 0, "magnetic_order": "none"}, "notes_on_the_results": {"notes": ["No barrier is given for interstitial Al, since one candidate hop's saddle wasn't reached or wasn't sought, and the learned potential's rough energy halfway along it, 0.21 eV in this supercell, leaves open that this hop gives a lower path, once 0.23 eV is allowed for that energy's error. The search ran in the learned potential PET-MAD, in a supercell of 54 atoms that repeats every 10.8 Å, with the crystal's lattice held. The interstitial is neutral, since the crystal is a metal. As the potential relaxes it in this supercell, without DFT, the interstitial can rest in several forms. Form A is a pair of Al atoms 2.42 Å apart that share one Al site. Form B, which is 0.01 eV higher, is at (0.00, 0.31, 0.50), with 2 Al at 2.47 Å, 4 Au at 2.49 to 2.83 Å and 2 Lu at 2.70 Å. Form C, which is 0.13 eV higher, is at (0.29, 0.34, 0.05), with 2 Al at 2.43 to 2.50 Å, 2 Au at 2.46 to 2.64 Å and 2 Lu at 2.59 to 2.73 Å. Form D, which is 0.65 eV higher, is at (0.10, 0.56, 0.50), with 2 Au at 2.31 to 2.56 Å and 1 Al at 2.38 Å. In r²SCAN, form B is the lowest, and form A is 0.35 eV higher and form C is 0.38 eV higher. Energies are counted from the interstitial's lowest form, and the potential's values, in the same supercell, are in brackets. Those values, all of the potential's other figures below and the lengths of the hops come from structures that the potential relaxed and DFT didn't. The interstitial's hop calculated in r²SCAN is one from form A to form C, of 1.21 Å in the ac plane, with its saddle at 0.38 eV (0.14). The potential's own energies, on structures that it relaxed and DFT didn't, give 0.14 eV in this supercell. Taken as they stand, DFT's give a path along c at 0.38 eV. That figure is at best an upper limit, and doesn't count as a value. As the potential relaxes it, form C has equivalent places 0.7 Å apart, which the search counts as one. No saddle was sought for the step between them, so if the path needs that step, the barrier may be higher. In the supercell the potential has 0.14 eV for the saddle that limits its own easiest path, and on the same structures, with no atom moved, a second potential, PET-OMat, has 0.04 eV."]}, "run_times": {"this_calculation": ["The learned potential PET-MAD, relaxations and nudged elastic bands for an interstitial's hops, then single points of the smaller cell in PET-OMat (55 atoms, at least 9 paths, minima and saddles relaxed again with 325 atoms): 10 min on 16 vCPUs (AMD EPYC).", "The learned potential PET-MAD, finite-difference Hessian to precondition DFT's steps, 4 runs (55 atoms): 48 to 59 s each on 4 vCPUs (AMD EPYC), summing to 3.4 min.", "r²SCAN single point, 8 runs (55 atoms, 4×4×4 k-mesh): 2.5 to 5.0 min each on 16 vCPUs (Intel Xeon), summing to 29 min.", "Together these used 11 vCPU-hours."]}}